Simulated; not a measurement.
{"formula": "Mg4Pt2GaAl", "space_group": "P-6m2", "property": "optical response and colour of a metal", "method": {"name": "r²SCAN", "program": "dft", "known_error": "In our tests on 21 metals, its reflectance near 633 nm missed the measured one by 4 percentage points in the median, but by 19 to 28 in copper, TiN and AuAl₂, and in an earlier test by 38 in VN."}, "notes": ["The spectrum is that of independent particles, without local fields or spin–orbit coupling. The free electrons' damping isn't calculated, but taken as 0.1 eV. The transitions between bands are smeared by 0.1 eV, and their lifetimes, which would smooth peaks and dips, are left out.", "A reflectance is a flat surface's at normal incidence, and the colour is that of its mirror reflection in daylight. They and ε are means over polarisations. The film is free-standing and has that mean ε, and the sunlight is AM1.5G. The sphere is far smaller than the wavelength, and a value for a range is a mean over photon energy. The dip is the lowest clear local minimum from 390 to 750 nm, and its place is only rough.", "The lowest plasmon is taken as the first energy at which ε₁ rises through zero with an ε₂ under 2, or under 5 if that zero is sharp. The strongest peak of energy loss can lie far higher. Over 8 eV ε₁ often grazes zero, so the plasmon can be many eV wide, and another zero could have counted. Its energy hasn't been tested against measurement."], "structure": {"cell": {"a": 4.354, "c": 8.624}, "sites": [["Mg", "2g", 0, 0, 0.332], ["Mg", "2h", "1/3", "2/3", 0.1676], ["Pt", "1a", 0, 0, 0], ["Pt", "1d", "1/3", "2/3", 0.5], ["Ga", "1e", "2/3", "1/3", 0], ["Al", "1f", "2/3", "1/3", 0.5]], "relaxed_in": "r²SCAN", "starting_structure": "a calculated one from the Open Quantum Materials Database"}, "values": {"unscreened_plasma_energy_of_free_electrons_eV": 5.5, "least_unscreened_plasma_energy_over_polarisations_eV": 2.88, "polarisation_of_plasmon_and_onset": "across c", "lowest_plasmon_eV": 14.82, "interband_onset_eV": null, "reflectance_percent": {"450 nm": 53, "550 nm": 56, "633 nm": 51, "650 nm": 51}, "permittivity_at_633_nm": {"ε1": 5.0, "ε2": 15}, "dip_in_reflectance": {"wavelength_nm": 650, "reflectance_percent": 51}, "interband_ε2": {"0.5 eV": 7.7, "0.75 eV": 10, "1 eV": 22, "1.25 eV": 16, "1.5 eV": 11, "2 eV": 15, "3 eV": 11, "5 eV": 6.4}, "colour_CIELAB": {"L*": 79, "a*": -4, "b*": 2, "C*": 5}, "sunlight_absorbed_by_an_opaque_piece_percent": 42, "daylight_through_a_10_nm_film_percent": 26, "width_of_hyperbolic_range_eV": 0.12, "absorption_of_a_small_sphere_in_water_um2_per_um3": {"400 to 700 nm": 19, "700 to 1350 nm": 4.7}, "mean_interband_ε2_from_800_to_2500_nm": 14}, "ground_state": {"method": "r²SCAN", "program": "dft", "energy_above_hull_meV_per_atom": 0, "magnetic_order": "none"}, "notes_on_the_results": {"notes": ["The free electrons' plasma energy is 5.50 eV (6.4 across c and 2.9 along c). The plasmon is given for light polarised across c, where the crystal conducts best. That polarisation's ε₁ first rises through zero at 3.39 eV, but with an ε₂ of 7.6 that is too damped to count as a plasmon. The lowest zero that is sharp, or has little loss, is the plasmon at 14.82 eV.", "Up to 8 eV, the mean ε₂ of the transitions between bands has local peaks of 22 at 1.0 eV, 18 at 2.2 eV and 12 at 3.8 eV. For light polarised across c, the ε₂ of the transitions between bands is already over 1 at 0.3 eV, the lowest energy that is looked at, so no onset is given. A clear window, in which it stays under 1 just above the plasmon, is looked for only where the plasmon lies under 5 eV.", "At 633 nm, by axis, ε is −3.3 + 15i across c and 22 + 14i along c. Depending on the polarisation, it reflects 54% across c and 47% along c, a contrast of 7 points.", "Between 0.5 and 5 eV, a small sphere of it in water absorbs with its most prominent peak at 3.28 eV, where its cross-section for each volume is 37 μm² per μm³ and ε is −0.96 + 7.5i for the polarisation that absorbs most. By 5 eV that cross-section has risen further, to 82. The sphere's plasmon needs ε₁ near −3.5 and a small ε₂.", "From 1.30 eV to 1.42 eV the crystal is hyperbolic: ε₁ is negative for one polarisation and positive for another, and in both larger in size than ε₂. The loss matters least at 1.36 eV, where ε is −20 + 19i across c and 11 + 3.9i along c. Its lower end is set by the negative ε₁, and just beyond it ε is −22 + 23i across c. Its upper end is set by the negative ε₁, and just beyond it ε is −17 + 17i across c."]}, "run_times": {"this_property": ["r²SCAN single point with independent-particle optics (8 atoms, 500 k-points, 100 bands, k·p interpolation between the k-points): 66 s on 4 vCPUs (AMD EPYC)."]}}